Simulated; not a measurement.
{"formula": "NbPd9Zn2", "space_group": "P4/mmm", "property": "orbital make-up of the electronic states", "method": {"name": "r²SCAN, with Löwdin's projections of the states", "program": "our DFT code", "known_error": "In our tests on 61 crystals, our DFT code and VASP agreed within 0.05 eV on a centre and 1 point on a share nine times in ten, but another choice of orbitals often changes a share by 10 to 60% of itself, and typically moves a centre by 0.1 eV, or by 0.3 for an early metal's d and 0.7 for a metal's p."}, "notes": ["Our DFT code projects the states on free atoms' orbitals, made orthogonal by Löwdin's method, and our own script averages over energy, so counts and shares are approximate.", "A shell's centre is the mean energy of the middle 80% of its filled states, over all its element's atoms, and its marks are the means around their 10% and 90% points. Its count includes its share of the bonds, so a formally empty shell has one too.", "In our tests against measurement (in arXiv:1505.05245 and arXiv:2007.11150), r²SCAN put the d states of Zn and Cd 1.6 to 3.2 eV too high.", "Energies are from the Fermi level, and states are counted down to −12 eV, or −17 for Nb 4d and Zn 3d. A shell may have gaps between its marks, so its centre is a mean and needn't be a level. Weight in a distant band can pull a mark far out, and the centre too.", "Densities of states are of both spins, and are converged to about 5%, except beside narrow peaks and in dips. Those at the Fermi level are averaged over about 0.1 eV, so beside a steep edge they take in its tail.", "The rest of the states lies in shells that aren't named, such as most elements' outer s, or in no orbital, as between the atoms. Most metals' empty p shells aren't projected on, so their neighbours' counts and shares take in part of that weight."], "values": {"filled_shells": {"Nb 4d": {"electrons_per_atom": 3.9, "centre_eV": -3.25, "lower_mark_eV": -5.3, "upper_mark_eV": -0.6}, "Pd 4d": {"electrons_per_atom": 9.3, "centre_eV": -2.8, "lower_mark_eV": -4.9, "upper_mark_eV": -0.8}, "Zn 3d": {"electrons_per_atom": 10.0, "centre_eV": -6.87, "lower_mark_eV": -7.0, "upper_mark_eV": -6.3}}, "states_at_the_fermi_level_per_eV_per_atom": 0.69, "mean_states_per_eV_per_atom_in_ranges_from_the_fermi_level": {"−1.5 to 0 eV": 1.19, "−0.3 to 0 eV": 0.96, "0 to 0.3 eV": 0.48, "0 to 1.5 eV": 0.42}, "shares_at_the_fermi_level_percent": {"Pd 4d": 74, "Nb 4d": 8, "the rest": 18}, "states_at_the_fermi_level_per_eV_per_atom_of_its_element": {"Nb 4d": 0.65, "Pd 4d": 0.69, "Zn 3d": 0.012}}, "structure": {"cell": {"a": 3.912, "c": 11.61}, "sites": [["Nb", "1a", 0, 0, 0], ["Pd", "1c", 0.5, 0.5, 0], ["Pd", "2e", 0, 0.5, 0.5], ["Pd", "2h", 0.5, 0.5, 0.3318], ["Pd", "4i", 0, 0.5, 0.1657], ["Zn", "2g", 0, 0, 0.3407]], "relaxed_in": "r²SCAN", "starting_structure": "a calculated one from the Alexandria database"}, "ground_state": {"method": "r²SCAN", "program": "our DFT code", "energy_above_hull_meV_per_atom": 36, "magnetic_order": "none"}, "notes_on_the_results": {"notes": ["Within 1.5 eV of the Fermi level the density of states, per eV and atom and averaged over about 0.1 eV, is highest (1.77) at −1.35 eV. Within 1.5 eV of the Fermi level it is lowest (0.18) at +0.45 eV."]}, "run_times": {"this_property": ["Our DFT code, r²SCAN single point with density of states (12 atoms, 243 k-points, 1,734-point k-mesh for the density of states): 29 s on 16 vCPUs (Intel Xeon)."]}}